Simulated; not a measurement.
{"formula": "AgIrO4", "space_group": "P-1", "property": "relaxed structure and formation energy", "method": {"name": "r²SCAN", "program": "Our DFT code, and our DFT code for spin–orbit coupling, in r²SCAN's locally collinear form", "known_error": "On oxides and halides in our tests, it missed measured formation enthalpies by 0.07 eV per atom and volumes by 1% on average. Its competing phases and elements may have used any of our builds. Put on one zero, their energies agreed within 0.13 meV per atom in nine of ten, but about one magnetic run in fifty ended in another state."}, "notes": ["A learned potential took the relaxation's first steps, and DFT finished it. No distortion of lower symmetry was looked for, except any that an order of spins or orbitals brings, so the crystal may be unstable against one.", "The hull is built from a list of measured and predicted phases of these elements, in the same method. Most of those were relaxed by a learned potential and then loosely by DFT, which in a few left the potential's cell as it was.", "In our tests the cohesive energies of 22 transition metals missed by 0.4 eV per atom on average, and a compound carries its elements' errors in proportion.", "A label such as O1 counts that element's sites, in the structure's order.", "The formation energy is relative to fcc Ag, fcc Ir and O₂ molecules.", "Our list of phases has no other structure of this formula, so none was compared.", "Without a U, r²SCAN can turn an insulating oxide or halide with moments into a metal.", "The magnetic orders were compared without spin–orbit coupling, which is strong on Ir, and can change which is lowest.", "r²SCAN can give a metal moments that are too large, or that the real one lacks, and can choose the wrong order."], "caution": "Some of these results are doubtful; see the notes after them.", "structure": {"cell": {"a": 4.844, "b": 5.123, "c": 5.963, "alpha": 89.59, "beta": 85.13, "gamma": 84.98}, "sites": [["Ag", "2i", 0.0193, 0.2375, 0.1753], ["Ir", "2i", 0.4897, 0.2516, 0.6495], ["O", "2i", 0.2288, 0.4046, 0.8651], ["O", "2i", 0.2805, 0.955, 0.5979], ["O", "2i", 0.2864, 0.8916, 0.1432], ["O", "2i", 0.2991, 0.452, 0.4099]], "relaxed_in": "r²SCAN", "before_relaxation": {"source": "a calculated one from the Open Quantum Materials Database", "space_group": "P-1", "cell": {"a": 4.816, "b": 5.16, "c": 6.04, "alpha": 89.78, "beta": 85.34, "gamma": 85.69}, "sites": [["Ag", "2i", 0.0271, 0.2347, 0.1723], ["Ir", "2i", 0.486, 0.2514, 0.649], ["O", "2i", 0.2105, 0.3979, 0.8557], ["O", "2i", 0.2783, 0.9516, 0.5951], ["O", "2i", 0.2882, 0.8838, 0.1401], ["O", "2i", 0.3033, 0.4457, 0.4043]]}}, "values": {"formation_energy_eV_per_atom": -0.495, "energy_above_hull_meV_per_atom": 58, "cohesive_energy_eV_per_atom": 4.05, "band_gap_eV": 0.0, "states_at_fermi_level_per_eV_per_atom": 0.29, "unenhanced_sommerfeld_coefficient_mJ_per_K2_per_mol_of_atoms": 0.68, "density_g_per_cm3": 8.23, "volume_Å3_per_atom": 12.24, "magnetic_order": "antiferromagnetic", "kind_of_order_is_decided_in_this_method": true, "net_moment_μB_per_formula_unit": 0.0, "formation_energy_with_spin_orbit_eV_per_atom": -0.512, "band_gap_with_spin_orbit_eV": 0.0, "states_at_fermi_level_with_spin_orbit_per_eV_per_atom": 0.27, "dimensions_of_bonding": 3, "is_polar": false, "nearest_neighbours_Å": {"Ir–O": 1.82, "Ag–O": 2.1}, "neighbours": {"Ag": "6 O at 2.10 to 2.63 Å [AgO₆ octahedron, uneven bonds, angles 77 to 106°]", "Ir": "6 O at 1.82 to 2.02 Å [IrO₆ octahedron, uneven bonds, angles 75 to 100°]", "O1": "1 Ir at 1.85 Å and 2 Ag at 2.13 and 2.23 Å", "O2": "2 Ir at 1.94 and 2.02 Å and 1 Ag at 2.19 Å", "O3": "1 Ir at 1.82 Å and 2 Ag at 2.10 and 2.63 Å", "O4": "2 Ir at 1.92 and 2.00 Å (105° apart) and 1 Ag at 2.37 Å"}, "shortest_distances_of_other_pairs_Å": {"Ir–Ir": 3.1, "Ag–Ag": 3.25, "Ag–Ir": 3.52}, "lowest_mixture_of_other_formulas": [{"formula": "Ag2Ir2O7", "space_group": "Fd-3m", "share_of_atoms": 0.917, "formation_energy_eV_per_atom": -0.6, "structure_is_from": "Alexandria"}, {"formula": "O2", "space_group": "C2/m", "share_of_atoms": 0.083, "formation_energy_eV_per_atom": -0.028, "structure_is_from": "the Materials Project"}], "energy_above_that_mixture_meV_per_atom": 58}, "notes_on_the_results": {"notes": ["The values with spin–orbit coupling rest on a further run, with no atom moved and the spins started along c. All the others leave it out. In our tests on six compounds, our DFT code and VASP differed by 0.01 eV per atom on average in the coupling's effect on the formation energy. The states vary steeply with energy near the Fermi level, so their average can be far from the density at that level itself.", "The states at the Fermi level are averaged over about 0.1 eV. Its bands overlap so little that this average may be what gives it most of them, so they and the Sommerfeld coefficient are only rough.", "Through its 6 O, Ag shares edges with 2 Ag, and corners with 8 Ir. Through its 6 O, Ir shares edges with 2 Ir, and corners with 8 Ag.", "It has no gap, as the valence and conduction bands overlap, by at least 0.08 eV.", "With spin–orbit coupling it has no gap, as the valence and conduction bands overlap by at least 0.09 eV. Without it there is none, as they overlap by at least 0.08 eV. The two overlaps come from different k-points, so a change in them needn't all be the coupling's.", "The run with the coupling was started afresh, and also from larger moments. The starts ended within 0.1 meV per atom of each other, and the first is given. The spins' common axis was held where it started, and another may be lower in energy.", "With spin–orbit coupling, Ir's spin density can point many ways within each atom, and r²SCAN has no unique form for that. The run with it takes the locally collinear form, which follows the spin's direction at each point. The gap and Ir's spin can depend strongly on that choice, and on the code. The projected form, which is our DFT code's default and takes only the spin along one axis, tends to give narrower gaps, and the multicollinear form wider ones. None is known to be the most accurate. We haven't tested this form's energies or densities of states against another code."]}, "run_times": {"relaxation_and_ground_state": ["The learned potential PET-MAD, first guess at the structure, which DFT may not use (12 atoms): 13 s on 4 vCPUs (AMD EPYC).", "Our DFT code, r²SCAN single point (12 atoms, 72 k-points, spin-polarised): 19 s on 4 vCPUs (AMD EPYC).", "Our DFT code, r²SCAN single point, 19 runs: from 7 s (12 atoms, 200 k-points, light settings) to 54 s (12 atoms, 600 k-points, spin-polarised) on 16 vCPUs (AMD EPYC), summing to 5.7 min.", "Our DFT code, r²SCAN relaxation, 3 runs (spin-polarised, 8 steps): from 44 s (12 atoms, 280 k-points) to 45 s (24 atoms, 144 k-points) on 16 vCPUs (AMD EPYC), summing to 2.2 min.", "Our DFT code, r²SCAN single point with band energies, 3 runs (12 atoms, 600 k-points, spin-polarised): from 47 s (bands at 30 k-points) to 87 s (bands at 754 k-points) on 16 vCPUs (AMD EPYC), summing to 3.2 min.", "Our DFT code, r²SCAN single point with band energies (12 atoms, 140 k-points, bands at 15 k-points, with the density of states on a finer mesh, spin-polarised): 10 min on 4 vCPUs (Intel Xeon).", "Our DFT code, r²SCAN+SOC single point with band energies, 2 runs (12 atoms, 140 k-points, bands at 15 k-points, with a search for the band edges over many further k-points, with the density of states on a finer mesh): 17 to 18 min each on 16 vCPUs (Intel Xeon).", "Together these used 13 vCPU-hours."]}}